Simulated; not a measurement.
{"formula": "CdNiGe2O6", "space_group": "C2/c", "property": "band gap", "method": {"name": "HSE06, without phonons or spin–orbit coupling", "program": "dft", "known_error": "In our tests on 44 magnetic insulators of 3d metals, HSE06 missed the measured gap, mostly an edge of absorption, by 0.7 eV on average, and was usually too wide."}, "notes": ["Whether the gap is direct is judged in the zone of the magnetic cell, which is twice as large as the crystal's primitive cell and folds its bands.", "Excitations within a partly filled d shell can absorb light far below this gap.", "The remaining notes are on the crystal's structure and ground state.", "r²SCAN+U can choose the wrong magnetic order, or give one to a crystal that really has none."], "caution": "The crystal's structure or ground state is in some doubt; see the notes after the results.", "values": {"band_gap_eV": 3.34, "gap_type": "direct", "least_direct_gap_eV": 3.34, "sizes_of_the_largest_moments_within_atomic_spheres_μB": {"Ni": 1.73}}, "structure": {"cell": {"a": 9.948, "b": 9.093, "c": 5.334, "beta": 103.65}, "sites": [["Cd", "4e", 0, 0.2138, 0.25], ["Ni", "4e", 0, 0.5899, 0.25], ["Ge", "8f", 0.2081, 0.0946, 0.7867], ["O", "8f", 0.1123, 0.4164, 0.1278], ["O", "8f", 0.129, 0.2528, 0.648], ["O", "8f", 0.1417, 0.0502, 1.0616]], "relaxed_in": "r²SCAN+U (U = 2.4 eV on Ni)", "starting_structure": "a calculated one from the Alexandria database"}, "ground_state": {"method": "r²SCAN+U", "program": "dft", "energy_above_hull_meV_per_atom": 9, "band_gap_eV": 2.31, "magnetic_order": "antiferromagnetic"}, "notes_on_the_results": {"notes": ["The remaining notes are on the crystal's structure and ground state.", "The crystal's relaxation moved far from the starting structure."]}, "run_times": {"this_property": ["HSE06 single point with band energies (40 atoms, 16 k-points, bands at 5 k-points, spin-polarised): 84 s on 32 vCPUs (Intel Xeon)."]}}